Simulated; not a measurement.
{"formula": "Cu6TaNbS8", "space_group": "P-4m2", "property": "electric field gradients and quadrupole couplings", "method": {"name": "r²SCAN", "program": "dft", "known_error": "In our tests on 74 crystals, 83 quadrupole couplings of various elements lay typically 10% from the measured ones, and within 25% four times in five, though small ones can be far off."}, "notes": ["The gradients are for atoms at rest. Vzz is the tensor's principal value of largest size. A coupling is the size of eQVzz/h, for the isotope's tabulated quadrupole moment Q (Stone, IAEA, INDC(NDS)-0833, 2021). A site's number counts its element's sites in the structure's order.", "Spin–orbit coupling is left out, which can move the gradients at and beside Ta. In our tests it moved some heavy elements' by next to nothing, and Bi's in Bi₂Se₃ by over half.", "The remaining notes are on the crystal's structure and ground state.", "r²SCAN puts Cu's and Ag's filled d levels too high, so such a compound's gap is typically 0.6 to 1.1 eV too narrow, and can close."], "values": {"sites": {"Cu1": {"Vzz_1e21_V_per_m2": -1.33, "asymmetry": 0.0, "Vzz_axis": "along c", "isotope": "63Cu", "quadrupole_coupling_size_MHz": 7.08, "highest_NQR_line_MHz": 3.54}, "Cu2": {"Vzz_1e21_V_per_m2": -1.37, "asymmetry": 0.0, "Vzz_axis": "along c", "isotope": "63Cu", "quadrupole_coupling_size_MHz": 7.31, "highest_NQR_line_MHz": 3.65}, "Cu3": {"Vzz_1e21_V_per_m2": -1.35, "asymmetry": 0.35, "Vzz_axis": "at right angles to c", "isotope": "63Cu", "quadrupole_coupling_size_MHz": 7.18, "highest_NQR_line_MHz": 3.66}, "Ta": {"Vzz_1e21_V_per_m2": -0.26, "asymmetry": 0.0, "isotope": "181Ta", "quadrupole_coupling_size_MHz": 20.1, "highest_NQR_line_MHz": 4.31}, "Nb": {"Vzz_1e21_V_per_m2": 0.102, "asymmetry": 0.0, "isotope": "93Nb", "quadrupole_coupling_size_MHz": 0.79, "highest_NQR_line_MHz": 0.132}, "S1": {"Vzz_1e21_V_per_m2": -4.2, "asymmetry": 0.0, "isotope": "33S", "quadrupole_coupling_size_MHz": 7.05, "highest_NQR_line_MHz": 3.53}, "S2": {"Vzz_1e21_V_per_m2": -4.4, "asymmetry": 0.0, "isotope": "33S", "quadrupole_coupling_size_MHz": 7.38, "highest_NQR_line_MHz": 3.69}}}, "structure": {"cell": {"a": 7.763, "c": 5.489}, "sites": [["Cu", "1a", 0, 0, 0], ["Cu", "1b", 0.5, 0.5, 0], ["Cu", "4i", 0.2495, 0.2495, 0.5], ["Ta", "1c", 0.5, 0.5, 0.5], ["Nb", "1d", 0, 0, 0.5], ["S", "4j", 0.243, 0, 0.2569], ["S", "4k", 0.2574, 0.5, 0.2575]], "relaxed_in": "r²SCAN", "starting_structure": "a calculated one from the Materials Project"}, "ground_state": {"method": "r²SCAN", "program": "dft", "energy_above_hull_meV_per_atom": 0, "magnetic_order": "none"}, "notes_on_the_results": {"notes": ["By Löwdin's projections, Cu1's d orbitals hold 9.73 electrons, and dxy + dx²−y² − (dxz + dyz)/2 − dz² is +0.04, with z along the axis of Vzz; Cu2's d orbitals hold 9.74 electrons, and dxy + dx²−y² − (dxz + dyz)/2 − dz² is +0.04, with z along the axis of Vzz; Cu3's d orbitals hold 9.74 electrons, and dxy + dx²−y² − (dxz + dyz)/2 − dz² is +0.04, with z along the axis of Vzz. These counts move charge from anions to cations, so they compare only between sites with like neighbours, and to about 0.03 electron. A positive imbalance makes Vzz more positive, but uneven p orbitals, which aren't counted, often outweigh it."]}, "run_times": {"this_property": ["r²SCAN single point with electric field gradients (16 atoms, 175 k-points): 45 s on 4 vCPUs (AMD EPYC).", "r²SCAN single point (16 atoms, 175 k-points): 48 s on 4 vCPUs (AMD EPYC).", "Together these used 6.2 vCPU-minutes."]}}